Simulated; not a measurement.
{"film": "amorphous InGaZnO₄", "defect": "one added H", "method": "Plane-wave PAW DFT in VASP 6.6.1, with the potentials In_d, Ga_d_GW, Zn, O and H, at 450 eV, in a periodic amorphous cell of about 72 metal atoms, made self-consistent at the one k-point (¼, ¼, ¼). Each run begins with a rough one in PBEsol, which in a charged cell gives a BRMIX warning, as it starts from neutral atoms. Every run is a single point at a structure that r²SCAN relaxed in our DFT code, in a cell that a learned potential had quenched. A defect's structure is a minimum from a search about one site. It needn't be the lowest there, nor its charge the stable one. The cell has one defect for about 100 O, and a uniform background cancels any charge. Its O are matched to the perfect film's by the least movement, which also names any vacant site, and a distance from the defect is from the nearest of that site and its H. r²SCAN and LAK are meta-GGAs, and HSE06 is a screened hybrid. A shift is a core electron's binding energy, as XPS sees it, less its element's mean in the perfect cell. An initial-state shift has no hole, and is that of the depth of r²SCAN's 1s level, for the metals too. A shift with the hole comes from the cost in total energy of taking an electron from one atom's O 1s, In 3d, Ga 2p or Zn 2p shell and out of the cell, while the valence electrons relax, without spin, and the atoms and the other core electrons are held. That cost less the 1s level's depth is set against its mean over eight O, or two atoms of that metal, drawn at random from the perfect cell, and the difference is added to the initial-state shift. A defect's cell is aligned with the perfect one on the levels of the half of the atoms that lie furthest from the defect. The atoms described are any hydroxyl's O, the nearest metal to any H on metal and, where electrons are trapped, the nearby metal or pair of metals whose spheres gain most s electrons in r²SCAN. Beside an H, those must also match the metals that hold the electrons in our DFT code. If that leaves no O or no metal, the most changed one is added, which is that within 4 Å whose 1s level the defect moves most, up or down. In, Ga and Zn count as bonded to O within 2.65, 2.35 and 2.5 Å, and to H within 2.45, 2.2 and 2.25, and H to O within 1.3.", "film's_making": "The film is modelled by 8 cubic, periodic and stoichiometric cells of 168 atoms, with no surface and no hydrogen of their own. A learned potential cooled each from a melt, at 10 K/ps from 1,900 to 700 K, at no pressure. r²SCAN relaxed the cells to zero pressure, though a cube keeps a shear stress of about 1 GPa, and aged them: it put a vacancy (neutral, and +2) or a proton at each O, or a hydride beside each metal atom, relaxed, undid that and relaxed again, and kept any form that was over 0.04 eV lower with no O–O or metal–metal bond. A wider search can still find lower ones. A sputtered or ALD film isn't made so, and its structure may differ.", "known_errors": "An initial-state shift can have the wrong sign beside a defect: in our first 450 or so defects, r²SCAN's hole added 0.4 to 1.0 eV at a hydroxyl, and took 0.3 to 1.0 eV from a metal with trapped electrons, 0.2 ± 0.1 from a hydride's metal and 0.1 ± 0.2 from an O beside a vacancy. Beside a charged defect that was alone, with no free carriers, the shifts would be roughly 0.2 eV higher for each positive charge and lower for each negative one, which can be 100% of them, and that isn't added. The few drawn atoms leave the zero of the shifts with a hole unsure by about 0.04 eV, or 8% of a shift of 0.5 eV. In five defects' cells, a cutoff of 600 eV or four k-points moved r²SCAN's shifts by at most 0.01 eV, or 2% of their mean size. Between gases, such shifts were within about 5% of those of PySCF with all electrons, though each metal had only two or three gases. No larger cell was tried, and no second code has repeated a film.", "lab_check": "Against hydroxyls' measured O 1s shifts in eight crystalline hydroxides and oxyhydroxides, r²SCAN's were 14% (0.16 eV) off on average, mostly too small, which passes our bar of 25%. LAK's and HSE06's were 12% off. In amorphous InGaZnO₄, ZnGa₂O₄ and ZnAl₂O₄, seven separations of O 1s from a metal's line, less the same in that metal's own oxide, were 92% (0.23 eV) off in r²SCAN, which misses that bar, though the sources themselves scatter by 0.1 to 0.3 eV. The shifts of metal–metal bonds in GaSe and InSe had the right sign and were 33% too small, but are too few for a test. No shift at a vacancy or a hydride was checked.", "series": "XPS shifts: added H atoms in amorphous InGaZnO₄", "cell": {"name": "cell 1, site 77", "atoms_with_no_defect": "In24 Ga24 Zn24 O96", "side_Å": 12.93, "film's_density_g/cm³": 5.84}, "charge": "+1", "hydrogen_is": "a hydroxyl", "atoms_within_4_Å_of_the_defect_or_described_below,_by_their_numbers_in_this_cell,_xyz_in_Å": "H 168: 0.00 0.00 0.00; O 145: -0.73 0.64 0.11; O 77: 0.88 -1.24 0.99; Zn 49: -1.71 0.24 -1.53; O 102: -0.81 -1.50 -1.65; Zn 69: 2.03 0.42 1.32; In 8: -0.73 -0.29 2.34; In 15: 0.15 2.56 0.05; O 109: 2.05 1.73 -0.09; O 96: 0.54 1.39 2.30; In 7: 0.10 -2.75 -0.19; O 136: -2.25 -1.64 1.70; O 144: -1.24 1.00 -3.21; O 146: -3.37 1.03 -0.88; Zn 68: 1.85 -2.28 2.43; O 131: -1.74 3.33 0.66; O 91: 3.97 -0.22 -0.41", "atoms": [{"line": "O 1s of atom 145", "is": "a hydroxyl's O", "neighbours_(and_how_many_O_each_metal_has)": "Zn at 1.95 Å (4 O), In at 2.11 Å (6 O), In at 2.41 Å (6 O); H at 0.979 Å", "from_the_defect_Å": 0.98, "in_the_perfect_film": "Zn at 1.97 Å (4 O), Zn at 2.03 Å (4 O), In at 2.11 Å (6 O), In at 2.19 Å (6 O)", "moved_from_there_Å": 0.77, "initial-state_shift_in_r²SCAN_eV": 0.4, "of_which_the_change_from_the_perfect_film_eV": 0.79, "shift_with_the_hole_eV": {"r²SCAN": 1.07, "LAK": 1.15, "HSE06": 1.06}}, {"line": "In 3d of atom 8", "is": "the most changed metal within 4 Å", "neighbours": "O at 2.11, 2.12, 2.16, 2.18, 2.30 and 2.41 Å; nearest metal Ga at 3.00 Å", "from_the_defect_Å": 2.46, "in_the_perfect_film": "O at 2.15, 2.16, 2.19, 2.19, 2.24 and 2.24 Å; nearest metal Zn at 3.03 Å", "moved_from_there_Å": 0.1, "initial-state_shift_in_r²SCAN_eV": -0.24, "of_which_the_change_from_the_perfect_film_eV": 0.35, "shift_with_the_hole_eV": {"r²SCAN": -0.2, "LAK": -0.22, "HSE06": -0.24}}], "other_atoms_within_4_Å": {"columns": "the atom (and its neighbours), its distance from the defect in Å, its initial-state shift in r²SCAN, and the change in that from the perfect film, in eV", "rows": ["O 77 (In2Zn2) 1.81 -0.33 0.13", "Zn 49 (4 O) 2.31 -0.31 0.05", "O 102 (In2Zn) 2.37 -0.48 0.03", "Zn 69 (4 O) 2.46 -0.08 0.20", "In 15 (6 O) 2.56 -0.47 -0.21", "O 109 (InGaZn) 2.68 -0.31 0.02", "O 96 (In3Zn) 2.74 -0.40 0.09", "In 7 (5 O) 2.76 0.24 0.17", "O 136 (InGaZn) 3.26 -0.56 0.17", "O 144 (GaZn2) 3.58 -0.52 0.07", "O 146 (Zn4) 3.64 0.12 0.37", "Zn 68 (5 O) 3.81 -0.06 0.01", "O 131 (InGaZn, was InGaZn2) 3.82 -0.14 -0.07", "O 91 (InGaZn) 3.99 -0.31 -0.07"]}, "initial-state_shifts_in_r²SCAN_of_the_cell's_95_O_other_than_a_hydroxyl's": {"mean_change_from_the_perfect_film_of_the_9_within_4_Å_eV": 0.08, "greatest_eV": {"here": 0.91, "at_the_same_sites_in_the_perfect_film": 0.9}, "number_over_+0.8_eV": {"here": 1, "at_the_same_sites_in_the_perfect_film": 1}}, "rough_addition_to_the_shifts_beside_the_defect_if_it_were_alone,_with_no_background_or_free_carriers,_as_a_point_charge_in_the_film's_calculated_static_permittivity_eV": 0.2, "mean_seconds_for_one_hole_on_16_vCPUs,_with_the_last_two_starting_from_r²SCAN's_orbitals": {"the start in PBEsol": 308, "r²SCAN": 394, "LAK": 434, "HSE06": 2526}, "run_times": ["r²SCAN ground state, with core levels and field gradients, in VASP, 2 runs (168 to 169 atoms): 577 to 849 s each on 16 vCPUs (AMD EPYC).", "single points with a core hole in r²SCAN, then LAK, then HSE06, in VASP, 2 runs (169 atoms): 3,549 to 3,780 s each on 16 vCPUs (AMD EPYC, Intel Xeon).", "LAK ground state, with core levels and field gradients, in VASP (169 atoms): 887 s on 16 vCPUs (AMD EPYC).", "HSE06 ground state, with core levels and field gradients, in VASP (169 atoms): 4,209 s on 16 vCPUs (AMD EPYC)."]}